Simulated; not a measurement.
{"formula": "SrZn2Sb2", "space_group": "P-3m1", "property": "point defect", "of": {"defect": "Ho on Sr's site"}, "method": {"name": "r²SCAN+rVV10 supercell at one k-point, searched from several starting structures in PBEsol, corrected for its size, and set against HSE06's band edges, with the 4f electrons of Ho held in the core, as many as Ho³⁺ has", "program": "VASP 6.6.1, with our DFT code for the band edges and the permittivity, and pydefect 0.10.1 for the correction", "known_error": "This sort of defect wasn't checked systematically, but donors' levels deeper than 0.1 eV were 0.4 eV from measured ones on average, and anion vacancies' 0.6 eV; any level at which the 4f shell of Ho gains or loses an electron is missing, and so is any charge that needs one; formation energies were 0.5 eV off for Schottky and Frenkel pairs, nearly all in halides, and a like calculation of neutral oxygen vacancies was 0.8 eV off; those tests had no host whose gap r²SCAN closes."}, "notes": ["Charges from +1 to −1 were calculated, in a supercell of 50 atoms whose images lie 10.9 Å apart. There, at one mean-value k-point, away from Γ, VASP relaxed ten defect structures with PBEsol, and then, with r²SCAN+rVV10, the best at each charge that the defect held. A relaxation stops, often at its first step in the second functional, once it is predicted to gain under 4 meV more in the first or 8 meV in the second, and that gain is counted. One that runs out of steps may have up to 50 meV left. The size correction (after Kumagai and Oba) uses a static permittivity of 18 to 21 by axis, from our DFT code's perturbation theory with r²SCAN. That functional gives this crystal next to no gap, so the permittivity is a rough one, from a coarse k-mesh that avoids the points of high symmetry."], "caution": "Some of these results are doubtful; see the notes after them.", "values": {"host_band_gap_eV": 0.38, "stable_charges": [1, 0], "transition_levels": [{"charges": "+1/0", "above_valence_band_eV": 0.37, "below_conduction_band_eV": 0.01, "kind": "shallow donor"}], "formation_energy_with_fermi_level_at_valence_band_top_eV": {"+1": 0.49, "0": 0.86}, "formation_energy_with_fermi_level_in_mid_gap_eV": 0.68, "growth_for_these_energies": {"favours_the_defect": "most", "chemical_potentials_from_elements_at_0_K_eV": {"Ho": -2.65, "Sr": -2.74}, "in_equilibrium_with": ["solid ZnSb from the Materials Project", "solid Sr₄Zn₅₁ from the Materials Project", "solid HoSb from the Materials Project"]}}, "structure": {"cell": {"a": 4.486, "c": 7.684}, "sites": [["Sr", "1a", 0, 0, 0], ["Zn", "2d", "1/3", "2/3", 0.3669], ["Sb", "2d", "1/3", "2/3", 0.729]], "relaxed_in": "r²SCAN+rVV10", "starting_structure": "a measured one from the Crystallography Open Database"}, "ground_state": {"method": "r²SCAN+rVV10", "program": "our DFT code", "energy_above_hull_meV_per_atom": 0, "magnetic_order": "none"}, "notes_on_the_results": {"notes": ["Aligned by the mean electrostatic potential, HSE06's valence-band top lies 0.15 eV below r²SCAN+rVV10's, and its conduction-band bottom 0.25 eV above r²SCAN+rVV10's, whose bands overlap by 0.02 eV with the supercell's settings. Since its bands meet or nearly do, r²SCAN+rVV10's edges needn't be the same states as HSE06's, so whatever rests on them is rough. Spin–orbit coupling is left out, and may narrow that gap by up to a few tenths of an eV. Unless it is said below, a deep level stays put while those edges move, so its depth changes by that edge's shift.", "The level (+1/0) is shallow: no deeper state of its electron was found by a search that began in PBEsol, and a hydrogen-like model with a calculated band mass of 0.13 free-electron masses binds it by under 0.01 eV.", "At a charge of +1, it has 6 Sb at 3.15 to 3.24 Å and 6 Zn at 3.83 Å, where Sr had 6 Sb at 3.32 Å and 6 Zn at 3.83 Å.", "The 4f electrons of Ho are held in the core, so any band edge, level or trapping that they would bring is left out. At a charge of −1 the extra electrons spread widely from each of the search's usual starting structures that settled in PBEsol, whose conduction band lies too low. So four distorted starting structures were relaxed again at a k-point where that band lies 0.62 eV higher. None gave a settled structure with those electrons localised in the gap. A DX centre isn't ruled out.", "With so narrow a gap in r²SCAN the bands are far from parabolic, so the band mass is rough, and so is a shallow level's depth. Only the nearest neighbours are listed, so longer bonds may be left out.", "The remaining notes are on the crystal's structure and ground state.", "Learned potentials relaxed some other structures of this formula and put them higher, and DFT didn't calculate them, so one may still be lower.", "The ground state's bands, in r²SCAN+rVV10, touch or overlap only slightly, and that functional can close a real gap."]}, "run_times": {"this_property": ["Our DFT code, r²SCAN single point, 2 runs (5 atoms): 6 s (75 k-points) and 9 s (847 k-points) on 4 vCPUs (AMD EPYC).", "Our DFT code, r²SCAN single point with band energies, 2 runs (5 atoms, 375 k-points): 7 s (bands at 9 k-points) and 15 s (bands at 203 k-points) on 4 vCPUs (AMD EPYC).", "Our DFT code, r²SCAN single point with band energies (5 atoms, 375 k-points, bands at 679 k-points): 8 s on 16 vCPUs (AMD EPYC).", "Our DFT code, HSE06 single point with band energies, 4 runs (5 atoms, 144 k-points): from 32 s (bands at 1 k-point) to 52 s (bands at 4 k-points) on 16 vCPUs (AMD EPYC), summing to 3.0 min.", "Our DFT code, r²SCAN single point with band energies (5 atoms, 196 k-points, bands at 4 k-points): 6 s on 4 vCPUs (AMD EPYC).", "Our DFT code, r²SCAN DFPT permittivity and Born charges with their ground state (5 atoms, 75 k-points): 2.4 min on 4 vCPUs (AMD EPYC).", "Our DFT code, r²SCAN DFPT Γ-point phonons with their ground state (5 atoms, 75 k-points): 4.7 min on 4 vCPUs (AMD EPYC).", "pydefect, finite-size charge corrections, 9 runs: 2 to 3 s each on 4 vCPUs (AMD EPYC), summing to 19 s.", "Its runs, timed or not, include those on the perfect crystal, and any on an element, but not those behind its hull of competing phases."]}}